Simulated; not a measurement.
{"property": "hyperfine couplings of a paramagnetic defect, as ESR and ENDOR would see them", "host": "wurtzite GaN", "formula": "GaN", "defect": "P on a site of N next to P on a site of N", "symbol": "P_N–P_N", "charge": 1, "spin_S": "1/2", "method": "Every coupling is calculated by DFT, and not measured, in the plane-wave PAW program VASP 6.6.1 (a patched build), with the tensors as in Szász, Hornos, Marsman and Gali (Phys. Rev. B 88, 075202). Each is under its method's name: the screened hybrid HSE06; DD-PBE0, an unscreened hybrid with a share of 1/ε∞ = 0.184 of exact exchange (with ε∞ from r²SCAN in our DFT code); the meta-GGA r²SCAN; or the GGA PBEsol. With less exact exchange a trapped carrier tends to spread further. The cell has 156 sites, on r²SCAN's lattice from our DFT code, with the Γ point alone, a cutoff of 405 eV and the PAW files Ga_d_GW, N and P_GW. The starting structure and the spin came from an earlier search over sites, shapes and spins, in r²SCAN and HSE06 in our DFT code. HSE06 relaxed it at that spin, aiming at forces under 0.05 eV/Å. Each method was then made self-consistent at that one structure and spin, from HSE06's orbitals. To show the one k-point's error, which is probably smaller in the hybrids, PBEsol was also run on a 2×2×2 Monkhorst–Pack mesh. The contact term includes VASP's perturbative term for the core's polarisation at N, which VASP finds with a GGA's potential in every method. It leaves out the frozen core's polarisation at Ga and P. The calculation is scalar-relativistic, with no spin–orbit coupling, and so has no g shift and no orbital term. It has no vibrations either. Nuclear spins, moments and abundances are from EasySpin's table, after Stone (IAEA INDC(NDS)-0658 and 0650).", "lab_check": "For nuclei other than transition-metal guests' own, the method passed its check against 73 measured couplings of 45 centres: HSE06's median error in a coupling's size was 7%, with 65 within 30%. DD-PBE0's was 7%, r²SCAN's 10% and PBEsol's 19%. HSE06's median error in 16 measured quadrupole couplings' sizes was 8%, and 58 of 71 centres had the point group of their source's model. Signs weren't checked, and many of the measured values were read from abstracts or from others' tables. Another 8 measured centres have no finished calculation.", "known_error": "In tests in HSE06 on a few centres, the largest coupling of the atom with the most spin changed by up to 7% in a cell twice as large (5 centres, in SiC, AlN, Si₃N₄ and HfO₂), by up to 3% with a higher cutoff and finer grids (9 centres), and by under 1% when relaxed further (10). In the first two of those tests, weaker couplings changed by up to 11% and 6%. All of those were at the Γ point. For five more centres in smaller cells of InGaZnO₄, In₂O₃ and ZnO, three of them at a mean-value point, the higher cutoff and finer grids changed none by over 4%. In narrower gaps the spin reaches further, and the errors are larger: for Se⁺ in Si, in PBEsol, 512 sites on a mesh changed the nearest Si's coupling by about 20%, and a weaker one by over a factor of two. Each PAW file was tested on a few small radicals or free ions, against all-electron X2C in PySCF in the same functional, with the coupling's operator by our own code. Each isotope below has VASP's error in a for the worst test with s-like spin, and for the worst with pure p or d spin, whose a comes from polarisation alone, where there was such a test. Those errors are percentages of the all-electron HSE06 value, and a positive one lies on the side away from zero. With p or d spin, much of r²SCAN's and PBEsol's difference from HSE06 in a is this error in the core's treatment, so b and the atoms' spins compare the functionals more fairly. The field gradients weren't tested in that way. Quadrupole couplings of B, Zn, Ga, Ge and In may be somewhat off. Searching 61 defects again, with three times the random moves, found a lower state at 7 of their 183 stable charges (4%).", "definitions": "Couplings are for H = S·A·I, with the state's whole spin S, and include the sign of the isotope's magnetic moment. The isotropic part a is the contact term. The axial part b is half of the dipolar principal value of largest size, so an axial tensor has a + 2b along its axis and a − b across it. At g = 2, 28.0 MHz splits a line by 1 mT. Vzz is the electric field gradient's principal value of largest size, and η is |Vxx − Vyy|/|Vzz|. In the methods other than HSE06, b and Vzz are from the principal values whose axes lie nearest to HSE06's. An atom's spin is the net spin, in electrons, of all the space that is nearer to it than to any other atom, so a vacancy's is shared among its neighbours. The parts by angular momentum are those within its PAW sphere, which misses much of a diffuse orbital and can take in some of a neighbour's. Places are in Å from the defect's middle. They and the axes are in the Cartesian frame of the primitive cell below. A small v is a vacancy.", "notes": ["In the search this charge was never the lowest, at any Fermi level in the gap, so it would be seen only out of equilibrium, as after light or irradiation."], "structure_in_HSE06": {"in_words": "One P lies on a 4-fold site of N, with 4 Ga at 2.23 to 2.29 Å. One P lies on a 4-fold site of N, with 4 Ga at 2.23 to 2.29 Å. Those two atoms are 3.01 Å apart.", "atoms_as_element_x_y_z_spin": ["P -1.50 0.00 0.00 0.28", "P 1.50 0.00 0.00 0.28", "Ga -1.58 -2.08 0.80 0.00", "Ga 1.56 -2.08 0.80 0.00", "Ga 0.00 1.33 0.97 0.05", "Ga 1.57 0.04 -2.23 0.00", "Ga -1.59 0.04 -2.24 0.00", "Ga -3.37 1.07 0.77 0.06", "Ga 3.36 1.08 0.79 0.06"]}, "spin_on_all_atoms_by_element": {"HSE06": {"Ga": 0.17, "N": 0.26, "P": 0.57}, "DD-PBE0": {"Ga": 0.17, "N": 0.28, "P": 0.55}, "r²SCAN": {"Ga": 0.15, "N": 0.32, "P": 0.53}, "PBEsol": {"Ga": 0.17, "N": 0.35, "P": 0.48}, "PBEsol on the mesh": {"Ga": 0.18, "N": 0.33, "P": 0.49}}, "isotopes": {"³¹P": {"I": "1/2", "γ/2π_MHz/T": 17.251, "natural_abundance_percent": 100.0, "tests_on_radicals": {"with s-like spin": {"all_electron_a_in_HSE06_MHz": 1159, "VASP's_error_percent": {"HSE06": 2, "r²SCAN": -4, "PBEsol": 3}}, "with pure p spin": {"all_electron_a_in_HSE06_MHz": 131, "VASP's_error_percent": {"HSE06": 14, "r²SCAN": -21, "PBEsol": 31}}, "VASP's_error_in_b_in_HSE06_percent": -1}}, "⁶⁹Ga": {"I": "3/2", "γ/2π_MHz/T": 10.248, "Q_barn": 0.171, "natural_abundance_percent": 60.108, "tests_on_radicals": {"with s-like spin": {"all_electron_a_in_HSE06_MHz": 1783, "VASP's_error_percent": {"HSE06": -1, "r²SCAN": -3, "PBEsol": 0}}, "with pure p spin": {"all_electron_a_in_HSE06_MHz": -310, "VASP's_error_percent": {"HSE06": 22, "r²SCAN": 31, "PBEsol": 5}}, "VASP's_error_in_b_in_HSE06_percent": -2}}, "¹⁴N": {"I": "1", "γ/2π_MHz/T": 3.078, "Q_barn": 0.02044, "natural_abundance_percent": 99.632, "tests_on_radicals": {"with s-like spin": {"all_electron_a_in_HSE06_MHz": 127, "VASP's_error_percent": {"HSE06": 2, "r²SCAN": 13, "PBEsol": 5}}, "with pure p spin": {"all_electron_a_in_HSE06_MHz": 26.2, "VASP's_error_percent": {"HSE06": 6, "r²SCAN": 67, "PBEsol": 22}}, "VASP's_error_in_b_in_HSE06_percent": 3}}}, "about_the_shells": "No symmetry was imposed on the runs. The approximate point group has those of the crystal's operations that keep the nearby atoms within 0.07 Å (0.2 Å in a flexible network, if its bonds match), and the main spins and their couplings within 15%, in HSE06 or on a mesh if one was run. Spins and tensors are averaged over it, since the supercell and its k-point often have less symmetry than the defect. Where they split like nuclei by more than that, the group found is too low. A shell is the nuclei of one element that lie about as far from the defect's middle and whose principal values match within about 5% of the largest, by symmetry or by chance. Its values are their mean, and its place, neighbours and axis are those of one of them. Only the defect's own atoms, those with the most spin and the most strongly coupled are given, and none that lies nearly as close to the defect's image in the next cell. The values are for one frozen structure, whose spin can be gathered on fewer atoms than ESR finds. A real centre that hops or tunnels between like distortions shows their average, and one on another of the host's sites may differ.", "approximate_point_group": "Cs", "shells": [{"nucleus": "³¹P", "count": 2, "role": "the defect's own and the one with the most spin in HSE06", "place_Å": "-1.50 0.00 0.00", "neighbours": "4 Ga at 2.23 to 2.29 Å", "spin_on_each_atom": {"HSE06": 0.284, "DD-PBE0": 0.276, "r²SCAN": 0.265, "PBEsol": 0.241, "PBEsol on the mesh": 0.245}, "spin_in_its_sphere_in_HSE06": {"s": 0.011, "p": 0.181, "d": 0.004}, "isotropic_a_MHz": {"HSE06": 153, "DD-PBE0": 143, "r²SCAN": 189, "PBEsol": 136, "PBEsol on the mesh": 138}, "axial_b_MHz": {"HSE06": 120, "DD-PBE0": 117, "r²SCAN": 111, "PBEsol": 101, "PBEsol on the mesh": 103}, "principal_values_in_HSE06_MHz": [393, 34.8, 31.6], "axis_of_b_in_HSE06": "1.00 0.06 0.06"}, {"nucleus": "⁶⁹Ga", "count": 1, "place_Å": "0.00 1.33 0.97", "from_the_nearest_atom_with_the_most_spin_Å": 2.23, "neighbours": "2 N at 1.87 Å and 2 P at 2.23 Å", "spin_on_each_atom": {"HSE06": 0.052, "DD-PBE0": 0.051, "r²SCAN": 0.045, "PBEsol": 0.045, "PBEsol on the mesh": 0.047}, "spin_in_its_sphere_in_HSE06": {"s": -0.003, "p": 0.036, "d": 0.015}, "isotropic_a_MHz": {"HSE06": -72.8, "DD-PBE0": -66.8, "r²SCAN": -46.5, "PBEsol": -35.0, "PBEsol on the mesh": -34.9}, "axial_b_MHz": {"HSE06": 27.2, "DD-PBE0": 26.2, "r²SCAN": 24.1, "PBEsol": 21.8, "PBEsol on the mesh": 22.5}, "principal_values_in_HSE06_MHz": [-102, -97.8, -18.4], "axis_of_b_in_HSE06": "1.00 0.00 0.00", "quadrupole_coupling_eQVzz/h_MHz": {"HSE06": 37.6, "DD-PBE0": 36.3, "r²SCAN": 33.1, "PBEsol": 31.1, "PBEsol on the mesh": 31.8}, "η_in_HSE06": 0.92}, {"nucleus": "⁶⁹Ga", "count": 2, "place_Å": "-3.37 1.07 0.77", "from_the_nearest_atom_with_the_most_spin_Å": 2.29, "neighbours": "3 N at 1.92 Å and 1 P at 2.29 Å", "spin_on_each_atom": {"HSE06": 0.055, "DD-PBE0": 0.054, "r²SCAN": 0.05, "PBEsol": 0.05, "PBEsol on the mesh": 0.051}, "spin_in_its_sphere_in_HSE06": {"s": 0.003, "p": 0.031, "d": 0.011}, "isotropic_a_MHz": {"HSE06": 46.3, "DD-PBE0": 44.3, "r²SCAN": 37.5, "PBEsol": 57.3, "PBEsol on the mesh": 56.5}, "axial_b_MHz": {"HSE06": 23.5, "DD-PBE0": 23.1, "r²SCAN": 21.8, "PBEsol": 20.7, "PBEsol on the mesh": 21.4}, "principal_values_in_HSE06_MHz": [93.2, 23.4, 22.1], "axis_of_b_in_HSE06": "0.79 -0.51 -0.36", "quadrupole_coupling_eQVzz/h_MHz": {"HSE06": 26.3, "DD-PBE0": 25.7, "r²SCAN": 23.5, "PBEsol": 22.8, "PBEsol on the mesh": 23.3}, "η_in_HSE06": 0.1}, {"nucleus": "⁶⁹Ga", "count": 2, "place_Å": "-1.58 -2.08 0.80", "from_the_nearest_atom_with_the_most_spin_Å": 2.23, "neighbours": "3 N at 1.92 to 1.93 Å and 1 P at 2.23 Å", "spin_on_each_atom": {"HSE06": 0.0, "DD-PBE0": 0.001, "r²SCAN": 0.0, "PBEsol": 0.002, "PBEsol on the mesh": 0.002}, "spin_in_its_sphere_in_HSE06": {"s": -0.002, "p": -0.004, "d": 0.003}, "isotropic_a_MHz": {"HSE06": -27.6, "DD-PBE0": -26.0, "r²SCAN": -29.6, "PBEsol": -20.6, "PBEsol on the mesh": -20.0}, "axial_b_MHz": {"HSE06": -1.25, "DD-PBE0": -1.2, "r²SCAN": -1.59, "PBEsol": -1.13, "PBEsol on the mesh": -1.05}, "principal_values_in_HSE06_MHz": [-30.1, -27.0, -25.6], "axis_of_b_in_HSE06": "-0.17 0.77 -0.62", "quadrupole_coupling_eQVzz/h_MHz": {"HSE06": 10.3, "DD-PBE0": 10.0, "r²SCAN": 8.6, "PBEsol": 8.78, "PBEsol on the mesh": 8.96}, "η_in_HSE06": 0.14}, {"nucleus": "⁶⁹Ga", "count": 2, "place_Å": "-1.59 0.04 -2.24", "from_the_nearest_atom_with_the_most_spin_Å": 2.24, "neighbours": "3 N at 1.92 to 1.93 Å and 1 P at 2.24 Å", "spin_on_each_atom": {"HSE06": 0.0, "DD-PBE0": 0.0, "r²SCAN": -0.001, "PBEsol": 0.001, "PBEsol on the mesh": 0.001}, "spin_in_its_sphere_in_HSE06": {"s": -0.001, "p": -0.004, "d": 0.002}, "isotropic_a_MHz": {"HSE06": -25.8, "DD-PBE0": -24.4, "r²SCAN": -27.1, "PBEsol": -19.4, "PBEsol on the mesh": -19.2}, "axial_b_MHz": {"HSE06": -1.16, "DD-PBE0": -1.11, "r²SCAN": -1.5, "PBEsol": -1.01, "PBEsol on the mesh": -0.97}, "principal_values_in_HSE06_MHz": [-28.2, -25.3, -24.1], "axis_of_b_in_HSE06": "-0.09 0.26 0.96", "quadrupole_coupling_eQVzz/h_MHz": {"HSE06": 14.9, "DD-PBE0": 14.6, "r²SCAN": 13.3, "PBEsol": 13.1, "PBEsol on the mesh": 13.4}, "η_in_HSE06": 0.08}, {"nucleus": "¹⁴N", "count": 2, "place_Å": "4.80 0.03 0.05", "from_the_nearest_atom_with_the_most_spin_Å": 3.3, "neighbours": "4 Ga at 1.92 to 1.96 Å", "spin_on_each_atom": {"HSE06": 0.059, "DD-PBE0": 0.059, "r²SCAN": 0.062, "PBEsol": 0.06, "PBEsol on the mesh": 0.059}, "spin_in_its_sphere_in_HSE06": {"s": 0.004, "p": 0.041}, "isotropic_a_MHz": {"HSE06": 8.12, "DD-PBE0": 7.68, "r²SCAN": 9.53, "PBEsol": 6.62, "PBEsol on the mesh": 7.18}, "core's_part_of_a_in_HSE06_MHz": -3.06, "axial_b_MHz": {"HSE06": 3.07, "DD-PBE0": 3.09, "r²SCAN": 3.27, "PBEsol": 3.02, "PBEsol on the mesh": 2.93}, "principal_values_in_HSE06_MHz": [14.3, 5.07, 5.04], "axis_of_b_in_HSE06": "1.00 -0.06 -0.05", "quadrupole_coupling_eQVzz/h_MHz": {"HSE06": 0.25, "DD-PBE0": 0.25, "r²SCAN": 0.24, "PBEsol": 0.22, "PBEsol on the mesh": 0.23}, "η_in_HSE06": 0.53}, {"nucleus": "⁶⁹Ga", "count": 2, "place_Å": "1.61 0.01 3.30", "from_the_nearest_atom_with_the_most_spin_Å": 3.3, "neighbours": "4 N at 1.94 to 1.96 Å", "spin_on_each_atom": {"HSE06": 0.0, "DD-PBE0": 0.001, "r²SCAN": 0.001, "PBEsol": 0.001, "PBEsol on the mesh": 0.001}, "spin_in_its_sphere_in_HSE06": {"p": 0.001, "d": 0.001}, "isotropic_a_MHz": {"HSE06": -8.95, "DD-PBE0": -8.76, "r²SCAN": -8.98, "PBEsol": -6.97, "PBEsol on the mesh": -5.95}, "axial_b_MHz": {"HSE06": 0.91, "DD-PBE0": 0.97, "r²SCAN": 1.02, "PBEsol": 1.15, "PBEsol on the mesh": 1.14}, "principal_values_in_HSE06_MHz": [-10.1, -9.58, -7.12], "axis_of_b_in_HSE06": "0.94 -0.32 -0.10", "quadrupole_coupling_eQVzz/h_MHz": {"HSE06": 5.13, "DD-PBE0": 5.12, "r²SCAN": 5.0, "PBEsol": 4.97, "PBEsol on the mesh": 5.03}, "η_in_HSE06": 0.27}, {"nucleus": "⁶⁹Ga", "count": 2, "place_Å": "6.40 0.96 0.69", "from_the_nearest_atom_with_the_most_spin_Å": 5.04, "neighbours": "4 N at 1.93 to 1.95 Å", "spin_on_each_atom": {"HSE06": 0.004, "DD-PBE0": 0.004, "r²SCAN": 0.005, "PBEsol": 0.005, "PBEsol on the mesh": 0.006}, "spin_in_its_sphere_in_HSE06": {"p": 0.003, "d": 0.002}, "isotropic_a_MHz": {"PBEsol": 9.27, "PBEsol on the mesh": 13.8}, "axial_b_MHz": {"HSE06": 2.77, "DD-PBE0": 2.88, "r²SCAN": 3.09, "PBEsol": 3.18, "PBEsol on the mesh": 3.16}, "principal_values_in_HSE06_MHz": [10.0, 1.97, 1.46], "axis_of_b_in_HSE06": "0.71 0.59 0.38", "quadrupole_coupling_eQVzz/h_MHz": {"HSE06": -5.55, "DD-PBE0": -5.51, "r²SCAN": -5.37, "PBEsol": -5.22, "PBEsol on the mesh": -5.29}, "η_in_HSE06": 0.8}], "agreement_between_methods": {"about": "Each is against HSE06. The overlap is 1 − Σ|s − s′|/Σ(|s| + |s′|) over all atoms, and is 1 where their spins are the same. The counts and the mean are over the shells above that have a principal value of 5 MHz or more in HSE06, and the mean is of the changes' sizes, in the principal value whose axis lies nearest to that of HSE06's largest.", "DD-PBE0": {"overlap_of_the_atoms'_spins": 0.98, "shells_with_the_same_sign_of_a": "8 of 8", "same_strongest_shell": true, "mean_change_in_the_largest_principal_value_percent": 5}, "r²SCAN": {"overlap_of_the_atoms'_spins": 0.94, "shells_with_the_same_sign_of_a": "8 of 8", "same_strongest_shell": true, "mean_change_in_the_largest_principal_value_percent": 10}, "PBEsol": {"overlap_of_the_atoms'_spins": 0.9, "shells_with_the_same_sign_of_a": "8 of 8", "same_strongest_shell": true, "mean_change_in_the_largest_principal_value_percent": 24}}, "host_crystal": {"space_group": "P6_3mc", "primitive_cell_Å": ["3.1839 0.0000 0.0000", "-1.5920 2.7574 0.0000", "0.0000 0.0000 5.1846"], "supercell_matrix": [[3, -1, 1], [-2, -3, 2], [1, -2, -2]], "nearest_image_Å": 12.6}, "run_times": ["a rough start in PBEsol or PBEsol+U, an HSE06 relaxation, and the couplings in HSE06 and then in the three other methods, and in PBEsol on a mesh, in VASP (156 atoms): 5,192 s on 32 vCPUs (AMD EPYC)."]}